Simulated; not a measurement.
{"material": "Sc(0001) on YB₆(111) (calcium hexaboride structure)", "family": "metal films on ceramics with which they would react", "design": {"metal": "Sc(0001)", "substrate": "YB6(111)"}, "interface": "Sc(0001) on YB₆(111) (calcium hexaboride structure)", "metal_structure": "hcp", "model": "A clean film on a clean face, at 0 K. It is strained to a common cell with at least six of its atoms to a layer, and never to a smaller one or a multiple of that, even where the two lattices match, so it usually meets the face at many different sites. The work of adhesion is the work to part them, or twice the metal's surface energy if that is less. The contact angle follows from it by the Young–Dupré equation.", "method": "r²SCAN+rVV10 with PAW at 450 eV, in the DFT code. The learned potential PET-MAD searched for the face's reconstruction and the film's placing, and DFT relaxed the lowest that it found, with the ceramic's lower half held and the film's outer layers rigid. There is no dipole correction. Each material's crystal and surface energy, and an insulator's band edges, were calculated once beforehand, and aren't among this design's timed runs.", "check_against_measurements": {"summary": "This method failed its check. On 45 pairs that would react, changes in the work of adhesion were 1.3 J/m² from those of liquid drops, mostly read at second hand, where 0.45 was allowed and predicting none gives 0.94. Under half of the large changes had the right sign. The drops' works were divided by 0.78, for temperature. A real drop lies on the products of its reaction, while this film lies on the unreacted crystal. The angle was not scored, and the height and any barrier are unchecked.", "properties": {}}, "known_limit": "The work to part is the strained film's, while the metal's surface energy is the unstrained one. The contact angle, the cap on the work of adhesion and any interface energy therefore mix the two, and may be biased where the strain changes the film's area by over 5%, as it does in this cell. The size of that bias wasn't calculated.", "work_of_adhesion_J_per_m2": 3.0, "work_to_part_J_per_m2": 3.04, "work_to_part_before_sides_relax_J_per_m2": 4.26, "work_to_part_by_PET_MAD_J_per_m2": 2.79, "given_back_as_sides_relax_J_per_m2": {"film": 0.37, "ceramic": 0.85}, "contact_angle_degrees": 0, "metal_surface_energy_J_per_m2": 1.5, "ceramic_surface_energy_mean_of_both_faces_J_per_m2": 1.6, "first_layer_above_highest_ceramic_atom_angstrom": 1.66, "first_layer_to_nearest_ceramic_atom": {"Sc–B": {"least_angstrom": 2.33, "mean_angstrom": 2.55, "film_atoms": 13, "film_atoms_near_the_least": 12, "near_means_within_angstrom": 0.35}, "Sc–Y": {"least_angstrom": 3.12, "mean_angstrom": 3.65, "film_atoms": 13, "film_atoms_near_the_least": 7, "near_means_within_angstrom": 0.35}}, "in_the_top_angstrom_of_a_cell_of_the_bare_face": "6 B and 1 Y", "area_angstrom2": 115.6, "film_principal_strains": [-0.0346, -0.0346], "angle_as_laid_between_film_shortest_in_plane_bond_and_face_shortest_repeat_degrees": 13.9, "k_mesh": [3, 3, 1], "crystals": ["YB₆ is indexed in Pm-3m, with a = 4.084 Å, as DFT relaxed it. It started from the Materials Project's entry mp-2203, which PET-MAD relaxed first."], "structure_relaxed_by_PET_MAD": {"cell_angstrom": [[5.776, 10.005, 0.0], [-11.552, 0.0, 0.0], [0.0, 0.0, 28.977]], "elements": ["B", "B", "B", "B", "B", "B", "B", "B", "B", "B", "B", "B", "Y", "Y", "Y", "Y", "B", "B", "B", "B", "B", "B", "B", "B", "B", "B", "B", "B", "B", "B", "B", "B", "B", "B", "B", "B", "B", "B", "B", "B", "Y", "Y", "Y", "Y", "B", "B", "B", "B", "B", "B", "B", "B", "B", "B", "B", "B", "B", "B", "B", "B", "B", "B", "B", "B", "B", "B", "B", "B", "Y", "Y", "Y", "Y", "B", "B", "B", "B", "B", "B", "B", "B", "B", "B", "B", "B", "B", "B", "B", "B", "B", "B", "B", "B", "B", "B", "B", "B", "Y", "Y", "Y", "Y", "B", "B", "B", "B", "B", "B", "B", "B", "B", "B", "B", "B", "Sc", "Sc", "Sc", "Sc", "Sc", "Sc", "Sc", "Sc", "Sc", "Sc", "Sc", "Sc", "Sc", "Sc", "Sc", "Sc", "Sc", "Sc", "Sc", "Sc", "Sc", "Sc", "Sc", "Sc", "Sc", "Sc", "Sc", "Sc", "Sc", "Sc", "Sc", "Sc", "Sc", "Sc", "Sc", "Sc", "Sc", "Sc", "Sc", "Sc", "Sc", "Sc", "Sc", "Sc", "Sc", "Sc", "Sc", "Sc", "Sc", "Sc", "Sc", "Sc"], "positions_angstrom": [[-2.084, 4.54, 5.501], [0.804, 9.542, 5.501], [-7.86, 4.54, 5.501], [-4.972, 9.542, 5.501], [2.086, 4.538, 5.502], [4.974, 9.541, 5.502], [-3.69, 4.538, 5.502], [-0.802, 9.541, 5.502], [0.0, 0.928, 5.5], [2.888, 5.93, 5.5], [-5.776, 0.928, 5.5], [-2.888, 5.93, 5.5], [-2.89, 1.671, 6.113], [-0.002, 6.673, 6.113], [-8.666, 1.671, 6.113], [-5.778, 6.673, 6.113], [-0.861, 3.833, 6.274], [2.027, 8.835, 6.274], [-6.637, 3.833, 6.274], [-3.749, 8.835, 6.274], [0.862, 3.832, 6.275], [3.75, 8.835, 6.275], [-4.914, 3.832, 6.275], [-2.026, 8.835, 6.275], [0.0, 2.34, 6.273], [2.888, 7.342, 6.273], [-5.776, 2.34, 6.273], [-2.888, 7.342, 6.273], [0.869, 2.832, 7.724], [3.757, 7.835, 7.724], [-4.907, 2.832, 7.724], [-2.019, 7.835, 7.724], [-0.87, 2.833, 7.724], [2.018, 7.835, 7.724], [-6.646, 2.833, 7.724], [-3.758, 7.835, 7.724], [0.0, 4.338, 7.724], [2.888, 9.341, 7.724], [-5.776, 4.338, 7.724], [-2.888, 9.341, 7.724], [-5.776, 0.007, 8.303], [-2.888, 5.01, 8.303], [0.0, 0.007, 8.303], [2.888, 5.01, 8.303], [-3.758, 2.17, 8.683], [-0.87, 7.172, 8.683], [-9.534, 2.17, 8.683], [-6.646, 7.172, 8.683], [-2.018, 2.17, 8.683], [0.87, 7.172, 8.683], [-7.794, 2.17, 8.683], [-4.906, 7.172, 8.683], [-2.888, 0.663, 8.683], [0.0, 5.665, 8.683], [-8.664, 0.663, 8.683], [-5.776, 5.665, 8.683], [-1.98, 1.132, 10.089], [0.838, 6.175, 10.086], [-7.783, 1.162, 10.133], [-4.918, 6.132, 10.088], [-3.767, 1.16, 10.132], [-0.917, 6.152, 10.089], [-9.511, 1.192, 10.088], [-6.671, 6.198, 10.09], [-2.876, 2.641, 10.086], [0.0, 7.687, 10.132], [-8.653, 2.724, 10.088], [-5.737, 7.683, 10.087], [0.007, 3.336, 10.779], [2.856, 8.442, 10.96], [-5.848, 3.262, 10.958], [-2.781, 8.318, 10.958], [-0.784, 0.498, 11.045], [1.964, 5.567, 11.053], [-6.673, 0.47, 11.163], [-3.815, 5.406, 11.05], [-4.924, 0.545, 11.16], [-2.064, 5.433, 11.044], [-10.603, 0.518, 11.052], [-7.852, 5.607, 11.05], [-2.913, 3.922, 11.052], [0.042, 8.997, 11.161], [-8.704, 4.076, 11.045], [-5.662, 9.0, 11.048], [-2.025, 4.376, 12.503], [0.96, 9.618, 12.66], [-7.832, 4.63, 12.478], [-4.715, 9.504, 12.479], [1.914, 4.572, 12.507], [5.037, 9.472, 12.479], [-3.85, 4.337, 12.48], [-0.818, 9.374, 12.662], [0.112, 1.062, 12.504], [2.79, 6.176, 12.478], [-5.916, 1.032, 12.661], [-2.977, 5.915, 12.475], [-2.518, 1.679, 12.634], [-0.175, 6.345, 12.638], [-8.864, 1.982, 12.638], [-5.78, 6.671, 12.623], [-0.938, 3.79, 13.681], [2.228, 9.148, 13.631], [-6.742, 3.989, 13.496], [-3.598, 8.833, 13.573], [0.863, 3.923, 13.682], [3.935, 8.853, 13.499], [-4.994, 3.715, 13.575], [-1.856, 8.509, 13.636], [0.074, 2.298, 13.677], [2.812, 7.48, 13.573], [-6.147, 2.366, 13.633], [-2.967, 7.179, 13.495], [-9.904, 2.609, 15.744], [-6.254, 3.539, 15.727], [-8.735, 5.297, 14.781], [-1.463, 2.269, 15.742], [-3.098, 4.8, 14.778], [-5.768, 6.674, 15.762], [3.308, 8.646, 15.726], [-0.192, 5.144, 15.748], [-2.82, 7.816, 15.725], [-5.488, 9.922, 14.78], [0.405, 8.268, 15.064], [-7.482, 0.523, 15.072], [-4.475, 1.216, 15.058], [-7.909, 2.314, 18.223], [-4.748, 3.067, 18.28], [-7.144, 5.429, 18.174], [-11.196, 1.562, 18.293], [-1.728, 3.93, 18.288], [-4.006, 6.128, 18.177], [-6.183, 8.494, 18.172], [1.37, 4.555, 18.291], [-0.928, 7.024, 18.225], [-3.16, 9.384, 18.274], [2.127, 7.604, 18.285], [-0.003, 10.02, 17.906], [-2.721, 0.707, 18.222], [-9.78, 2.833, 20.885], [-6.67, 3.602, 20.885], [-8.891, 5.911, 20.885], [-1.338, 2.063, 20.885], [-3.559, 4.372, 20.885], [-5.781, 6.681, 20.885], [3.55, 8.99, 20.885], [-0.449, 5.142, 20.885], [-2.671, 7.45, 20.885], [-4.892, 9.759, 20.885], [0.44, 8.22, 20.885], [-7.558, 0.524, 20.885], [-4.448, 1.294, 20.885], [-8.002, 2.32, 23.477], [-4.892, 3.09, 23.477], [-7.114, 5.398, 23.477], [-11.113, 1.55, 23.477], [-1.782, 3.859, 23.477], [-4.004, 6.168, 23.477], [-6.225, 8.477, 23.477], [1.328, 4.629, 23.477], [-0.893, 6.937, 23.477], [-3.115, 9.246, 23.477], [2.217, 7.707, 23.477], [-0.005, 10.016, 23.477], [-2.671, 0.781, 23.477]]}, "structure_relaxed_by_DFT": {"cell_angstrom": [[5.776, 10.005, 0.0], [-11.552, 0.0, 0.0], [0.0, 0.0, 28.977]], "elements": ["B", "B", "B", "B", "B", "B", "B", "B", "B", "B", "B", "B", "Y", "Y", "Y", "Y", "B", "B", "B", "B", "B", "B", "B", "B", "B", "B", "B", "B", "B", "B", "B", "B", "B", "B", "B", "B", "B", "B", "B", "B", "Y", "Y", "Y", "Y", "B", "B", "B", "B", "B", "B", "B", "B", "B", "B", "B", "B", "B", "B", "B", "B", "B", "B", "B", "B", "B", "B", "B", "B", "Y", "Y", "Y", "Y", "B", "B", "B", "B", "B", "B", "B", "B", "B", "B", "B", "B", "B", "B", "B", "B", "B", "B", "B", "B", "B", "B", "B", "B", "Y", "Y", "Y", "Y", "B", "B", "B", "B", "B", "B", "B", "B", "B", "B", "B", "B", "Sc", "Sc", "Sc", "Sc", "Sc", "Sc", "Sc", "Sc", "Sc", "Sc", "Sc", "Sc", "Sc", "Sc", "Sc", "Sc", "Sc", "Sc", "Sc", "Sc", "Sc", "Sc", "Sc", "Sc", "Sc", "Sc", "Sc", "Sc", "Sc", "Sc", "Sc", "Sc", "Sc", "Sc", "Sc", "Sc", "Sc", "Sc", "Sc", "Sc", "Sc", "Sc", "Sc", "Sc", "Sc", "Sc", "Sc", "Sc", "Sc", "Sc", "Sc", "Sc"], "positions_angstrom": [[-2.084, 4.54, 5.501], [0.804, 9.542, 5.501], [-7.86, 4.54, 5.501], [-4.972, 9.542, 5.501], [2.086, 4.538, 5.502], [4.974, 9.541, 5.502], [-3.69, 4.538, 5.502], [-0.802, 9.541, 5.502], [0.0, 0.928, 5.5], [2.888, 5.93, 5.5], [-5.776, 0.928, 5.5], [-2.888, 5.93, 5.5], [-2.89, 1.671, 6.113], [-0.002, 6.673, 6.113], [-8.666, 1.671, 6.113], [-5.778, 6.673, 6.113], [-0.861, 3.833, 6.274], [2.027, 8.835, 6.274], [-6.637, 3.833, 6.274], [-3.749, 8.835, 6.274], [0.862, 3.832, 6.275], [3.75, 8.835, 6.275], [-4.914, 3.832, 6.275], [-2.026, 8.835, 6.275], [0.0, 2.34, 6.273], [2.888, 7.342, 6.273], [-5.776, 2.34, 6.273], [-2.888, 7.342, 6.273], [0.869, 2.832, 7.724], [3.757, 7.835, 7.724], [-4.907, 2.832, 7.724], [-2.019, 7.835, 7.724], [-0.87, 2.833, 7.724], [2.018, 7.835, 7.724], [-6.646, 2.833, 7.724], [-3.758, 7.835, 7.724], [0.0, 4.338, 7.724], [2.888, 9.341, 7.724], [-5.776, 4.338, 7.724], [-2.888, 9.341, 7.724], [-5.776, 0.007, 8.303], [-2.888, 5.01, 8.303], [0.0, 0.007, 8.303], [2.888, 5.01, 8.303], [-3.758, 2.17, 8.683], [-0.87, 7.172, 8.683], [-9.534, 2.17, 8.683], [-6.646, 7.172, 8.683], [-2.018, 2.17, 8.683], [0.87, 7.172, 8.683], [-7.794, 2.17, 8.683], [-4.906, 7.172, 8.683], [-2.888, 0.663, 8.683], [0.0, 5.665, 8.683], [-8.664, 0.663, 8.683], [-5.776, 5.665, 8.683], [-1.99, 1.14, 10.097], [0.843, 6.169, 10.098], [-7.782, 1.169, 10.133], [-4.916, 6.138, 10.103], [-3.761, 1.154, 10.134], [-0.906, 6.157, 10.098], [-9.519, 1.189, 10.099], [-6.667, 6.192, 10.102], [-2.875, 2.648, 10.098], [-0.009, 7.684, 10.132], [-8.656, 2.71, 10.097], [-5.745, 7.681, 10.102], [0.004, 3.336, 10.553], [2.901, 8.385, 10.969], [-5.817, 3.32, 10.968], [-2.857, 8.302, 10.969], [-0.803, 0.505, 11.055], [1.972, 5.542, 11.064], [-6.662, 0.486, 11.156], [-3.799, 5.426, 11.064], [-4.911, 0.524, 11.156], [-2.05, 5.448, 11.056], [-10.626, 0.525, 11.065], [-7.843, 5.581, 11.062], [-2.895, 3.94, 11.064], [0.022, 8.994, 11.155], [-8.698, 4.055, 11.054], [-5.687, 9.005, 11.063], [-2.004, 4.405, 12.509], [0.94, 9.553, 12.616], [-7.804, 4.579, 12.474], [-4.77, 9.506, 12.499], [1.93, 4.538, 12.508], [4.98, 9.475, 12.476], [-3.822, 4.379, 12.499], [-0.861, 9.416, 12.615], [0.078, 1.064, 12.509], [2.817, 6.123, 12.498], [-5.855, 1.038, 12.618], [-2.95, 5.957, 12.478], [-2.562, 1.69, 12.62], [-0.141, 6.379, 12.621], [-8.844, 1.94, 12.62], [-5.778, 6.672, 12.595], [-0.925, 3.806, 13.695], [2.16, 9.012, 13.627], [-6.715, 3.941, 13.503], [-3.672, 8.861, 13.604], [0.873, 3.904, 13.696], [3.884, 8.848, 13.504], [-4.928, 3.748, 13.604], [-1.942, 8.632, 13.627], [0.06, 2.297, 13.695], [2.827, 7.396, 13.602], [-5.994, 2.366, 13.627], [-2.946, 7.218, 13.507], [-9.911, 2.536, 15.744], [-6.166, 3.517, 15.724], [-8.682, 5.215, 14.787], [-1.509, 2.318, 15.743], [-3.063, 4.869, 14.792], [-5.771, 6.673, 15.718], [3.238, 8.578, 15.724], [-0.124, 5.163, 15.741], [-2.848, 7.91, 15.726], [-5.576, 9.918, 14.791], [0.279, 8.301, 15.062], [-7.41, 0.615, 15.065], [-4.428, 1.115, 15.066], [-7.875, 2.312, 18.194], [-4.707, 3.04, 18.26], [-7.143, 5.434, 18.09], [-11.227, 1.539, 18.258], [-1.728, 3.965, 18.251], [-4.016, 6.119, 18.097], [-6.172, 8.484, 18.09], [1.401, 4.528, 18.254], [-0.946, 7.044, 18.193], [-3.161, 9.423, 18.256], [2.09, 7.573, 18.264], [-0.002, 10.013, 17.744], [-2.733, 0.672, 18.19], [-9.776, 2.831, 20.824], [-6.666, 3.6, 20.824], [-8.888, 5.909, 20.824], [-1.334, 2.061, 20.824], [-3.556, 4.37, 20.824], [-5.777, 6.679, 20.824], [3.553, 8.988, 20.824], [-0.446, 5.14, 20.824], [-2.667, 7.448, 20.824], [-4.889, 9.757, 20.824], [0.443, 8.218, 20.824], [-7.555, 0.522, 20.824], [-4.444, 1.292, 20.824], [-7.999, 2.318, 23.417], [-4.889, 3.088, 23.417], [-7.11, 5.396, 23.417], [-11.109, 1.548, 23.417], [-1.778, 3.857, 23.417], [-4.0, 6.166, 23.417], [-6.222, 8.475, 23.417], [1.332, 4.627, 23.417], [-0.89, 6.935, 23.417], [-3.111, 9.244, 23.417], [2.22, 7.705, 23.417], [-0.001, 10.014, 23.417], [-2.667, 0.779, 23.417]]}, "work_of_adhesion_is_capped": "The calculated work to part is larger than the metal's own work of cohesion, so the work of adhesion is the latter. The work to part is the interface's, and a margin of under about 0.1 J/m² doesn't settle which would break first.", "notes_on_the_results": {"warnings": ["The ceramic's top, from which the height is taken, is at its highest B, and 0.41 Å above the bare face's. Of the atoms in its outer 1 Å, 15 of 24 B have risen by 0.10 to 0.41 Å. The rest have kept their heights within 0.1 Å.", "By PET-MAD's energies of known phases, these two would react, by 0.50 eV an atom. This is their contact before any new phase has grown."]}, "run_times": ["search of a film's placings with PET-MAD (164 atoms): 175 s on 16 vCPUs (AMD EPYC).", "r²SCAN+rVV10 relaxation of a slab, 5 runs (52 to 164 atoms): 53 to 1,035 s each on 16 vCPUs (AMD EPYC, Intel Xeon)."]}